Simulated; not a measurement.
{"formula": "NaAg3ZrTe4", "space_group": "P-43m", "property": "effective masses", "method": {"name": "r²SCAN+rVV10 without spin–orbit coupling or phonons, as the bare bands' conductivity masses, averaged over each edge's carriers at 300 K", "program": "The DFT code and BoltzTraP2 26.3.1", "known_error": "In our tests against HSE06 with spin–orbit coupling, r²SCAN's mean masses were 8% off for the electrons of 12 semiconductors and 13% off for the holes of nine, which were mostly too light."}, "notes": ["The distance to the next band is the least at one k-point, among the states within 0.1 eV of the edge.", "Spin–orbit coupling on its heavy atoms can change the masses markedly.", "Spin–orbit coupling splits a degenerate valence top, and in our tests on nine cubic crystals made the holes' density-of-states mass 1.8 times lighter.", "The remaining notes are on the crystal's structure and ground state.", "r²SCAN+rVV10 puts Cu's and Ag's filled d levels too high, so such a compound's gap is typically 0.6 to 1.1 eV too narrow, and can close."], "values": {"electron_mass_mₑ": 1.3, "electron_density_of_states_mass_mₑ": 3.5, "effective_density_of_conduction_states_at_300_K_per_cm3": 1.7e+20, "conduction_bottom_at": "X", "distance_to_the_next_conduction_band_eV": 0.22, "hole_mass_mₑ": 0.65, "hole_density_of_states_mass_mₑ": 1.5, "effective_density_of_valence_states_at_300_K_per_cm3": 4.8e+19, "valence_top_at": "R", "distance_to_the_next_valence_band_eV": 0.0}, "structure": {"cell": {"a": 6.6}, "sites": [["Na", "1a", 0, 0, 0], ["Ag", "3c", 0, 0.5, 0.5], ["Zr", "1b", 0.5, 0.5, 0.5], ["Te", "4e", 0.2597, 0.2597, 0.2597]], "relaxed_in": "r²SCAN+rVV10", "starting_structure": "a calculated one from the Open Quantum Materials Database"}, "ground_state": {"method": "r²SCAN+rVV10", "program": "dft", "energy_above_hull_meV_per_atom": 45, "magnetic_order": "none"}, "notes_on_the_results": {"notes": ["Three bands meet at the valence top, to within 5 meV."]}, "run_times": {"this_property": ["r²SCAN+rVV10 single point with band energies, 2 runs (9 atoms, 32 k-points): 7 s (bands at 19 k-points) and 12 s (bands at 29 k-points) on 4 vCPUs (AMD EPYC).", "r²SCAN+rVV10 single point with band energies, 4 runs (9 atoms, 32 k-points): from 16 s (bands at 203 k-points) to 28 s (bands at 320 k-points) on 16 vCPUs, summing to 85 s.", "BoltzTraP2, band interpolation and Boltzmann transport (9 atoms, 9 bands, 317 irreducible k-points): 9 s on 4 vCPUs (AMD EPYC).", "Together these used 25 vCPU-minutes."]}}